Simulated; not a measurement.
{"series": "Core levels after adsorption of compounds of Zr on Si(100)-(2×1), with one F on each dimer atom", "what_changes": "the ligands", "about": "These values are gathered from the members' own records, and the series may have further members that aren't given here. A pair of members is compared in the methods that have both. The methods disagree on it if two put it in opposite orders, each by more than any stated margin, and it's otherwise too close to tell if one is within that margin. Signs are counted likewise. A percentage is null where the mean size is within the margin. Agreement between methods doesn't show that they're right.", "quantities": [{"quantity": "Zr 3d5/2 binding energy from the clean face's vacuum level, in eV", "methods_and_checks": ["Plane-wave PAW DFT in VASP 6.6.1, as the difference of total energies with and without a core hole, corrected on a surface for the hole's periodic images. Each functional takes the same structure, which r²SCAN+rVV10 in our DFT code relaxed, mostly from a learned potential's proposal. Each element's binding energies are tied to one measured line, so the functionals' agreement on their size shows little, and it's their changes between members that test them. The runs have a frozen core, and on our test molecules r²SCAN's 2p shifts of Al, Si, P and S were on average 6 to 7% larger than all-electron PySCF's, by up to 0.6 eV, and some metals' were off by as large a share or more. A small shift whose initial- and final-state parts nearly cancel can be off by a larger one. A member with unlike atoms of an element gives the sort that its note names. Unless the quantity names an element, that atom can be of another element from one member to the next, as the one that binds comes first. Outside metals each face has its own zero, its vacuum level, so a change of binding energy between faces includes that of their potentials, and spectra wouldn't show it as it stands. Members can differ in their site and coverage, and their own records have the known errors."], "members": [{"member": "ZrCl4", "note": "3d5/2 of Zr in ZrCl4, bonded to 4 Cl, and to 2 F of the surface; its own record has a doubt; its sort is unchecked against measurements. Its energy was slow to settle, probably as electrons drifted into a level that the hole pulls down, so every functional's value may include some or all of that transfer.", "HSE06": 188.42, "PBEsol": 187.92}, {"member": "Zr(NMe2)4", "note": "3d5/2 of Zr in Zr(NMe2)4, bonded to 4 N, and to F of the surface; its own record has a doubt; its sort is unchecked against measurements", "r²SCAN": 186.44, "HSE06": 186.44, "PBEsol": 186.11}, {"member": "ZrCp(NMe2)3", "note": "3d5/2 of Zr in ZrCp(NMe2)3, bonded to 3 N and 5 C, and to F of the surface; its sort is unchecked against measurements", "r²SCAN": 186.79, "HSE06": 186.74, "PBEsol": 186.46}]}, {"quantity": "shift of the named atom's line from the free molecule's, in eV", "methods_and_checks": ["Plane-wave PAW DFT in VASP 6.6.1, as the difference of total energies with and without a core hole, corrected on a surface for the hole's periodic images. Each functional takes the same structure, which r²SCAN+rVV10 in our DFT code relaxed, mostly from a learned potential's proposal. Each element's binding energies are tied to one measured line, so the functionals' agreement on their size shows little, and it's their changes between members that test them. The runs have a frozen core, and on our test molecules r²SCAN's 2p shifts of Al, Si, P and S were on average 6 to 7% larger than all-electron PySCF's, by up to 0.6 eV, and some metals' were off by as large a share or more. A small shift whose initial- and final-state parts nearly cancel can be off by a larger one. A member with unlike atoms of an element gives the sort that its note names. Unless the quantity names an element, that atom can be of another element from one member to the next, as the one that binds comes first. Outside metals each face has its own zero, its vacuum level, so a change of binding energy between faces includes that of their potentials, and spectra wouldn't show it as it stands. Members can differ in their site and coverage, and their own records have the known errors."], "members": [{"member": "ZrCl4", "note": "3d5/2 of Zr in ZrCl4, bonded to 4 Cl, and to 2 F of the surface; counted from free ZrCl4's Zr bonded to 4 Cl; its own record has a doubt; its sort is unchecked against measurements. Its energy was slow to settle, probably as electrons drifted into a level that the hole pulls down, so every functional's value may include some or all of that transfer.", "HSE06": -0.94, "PBEsol": -1.03}, {"member": "Zr(NMe2)4", "note": "3d5/2 of Zr in Zr(NMe2)4, bonded to 4 N, and to F of the surface; counted from free Zr(NMe2)4's Zr bonded to 4 N; its own record has a doubt; its sort is unchecked against measurements", "r²SCAN": 1.23, "HSE06": 1.22, "PBEsol": 1.18}, {"member": "ZrCp(NMe2)3", "note": "3d5/2 of Zr in ZrCp(NMe2)3, bonded to 3 N and 5 C, and to F of the surface; counted from free ZrCp(NMe2)3's Zr bonded to 3 N and 5 C; its sort is unchecked against measurements", "r²SCAN": 1.33, "HSE06": 1.35, "PBEsol": 1.27}]}, {"quantity": "N 1s binding energy from the clean face's vacuum level, in eV", "methods_and_checks": ["Plane-wave PAW DFT in VASP 6.6.1, as the difference of total energies with and without a core hole, corrected on a surface for the hole's periodic images. Each functional takes the same structure, which r²SCAN+rVV10 in our DFT code relaxed, mostly from a learned potential's proposal. Each element's binding energies are tied to one measured line, so the functionals' agreement on their size shows little, and it's their changes between members that test them. The runs have a frozen core, and on our test molecules r²SCAN's 2p shifts of Al, Si, P and S were on average 6 to 7% larger than all-electron PySCF's, by up to 0.6 eV, and some metals' were off by as large a share or more. A small shift whose initial- and final-state parts nearly cancel can be off by a larger one. A member with unlike atoms of an element gives the sort that its note names. Unless the quantity names an element, that atom can be of another element from one member to the next, as the one that binds comes first. Outside metals each face has its own zero, its vacuum level, so a change of binding energy between faces includes that of their potentials, and spectra wouldn't show it as it stands. Members can differ in their site and coverage, and their own records have the known errors."], "members": [{"member": "Zr(NMe2)4", "note": "1s of N in Zr(NMe2)4, bonded to 2 C and Zr, and to Si of the surface; its own record has a doubt; its sort is unchecked against measurements", "r²SCAN": 404.99, "HSE06": 405.11, "PBEsol": 405.06}, {"member": "ZrCp(NMe2)3", "note": "1s of N in ZrCp(NMe2)3, bonded to 2 C and Zr, and to Si of the surface; its sort is unchecked against measurements", "r²SCAN": 404.88, "HSE06": 405.01, "PBEsol": 404.96}], "agreement": {"margin": 0.1, "all methods": {"on_each_member's_sign": {"agree": 2, "disagree": 0}, "on_each_pair's_order": {"agree": 0, "disagree": 0, "too_close_to_tell": 1}}, "HSE06 against r²SCAN": {"on_each_member's_sign": {"agree": 2, "disagree": 0}, "on_each_pair's_order": {"agree": 0, "disagree": 0, "too_close_to_tell": 1}, "mean_difference": 0.125, "mean_absolute_difference_as_percent_of_the_mean_size": 0.0, "mean_absolute_difference_in_changes_between_members_as_percent_of_their_mean_size": 9.1}, "PBEsol against r²SCAN": {"on_each_member's_sign": {"agree": 2, "disagree": 0}, "on_each_pair's_order": {"agree": 0, "disagree": 0, "too_close_to_tell": 1}, "mean_difference": 0.075, "mean_absolute_difference_as_percent_of_the_mean_size": 0.0, "mean_absolute_difference_in_changes_between_members_as_percent_of_their_mean_size": 9.1}}}, {"quantity": "C 1s binding energy from the clean face's vacuum level, in eV", "methods_and_checks": ["Plane-wave PAW DFT in VASP 6.6.1, as the difference of total energies with and without a core hole, corrected on a surface for the hole's periodic images. Each functional takes the same structure, which r²SCAN+rVV10 in our DFT code relaxed, mostly from a learned potential's proposal. Each element's binding energies are tied to one measured line, so the functionals' agreement on their size shows little, and it's their changes between members that test them. The runs have a frozen core, and on our test molecules r²SCAN's 2p shifts of Al, Si, P and S were on average 6 to 7% larger than all-electron PySCF's, by up to 0.6 eV, and some metals' were off by as large a share or more. A small shift whose initial- and final-state parts nearly cancel can be off by a larger one. A member with unlike atoms of an element gives the sort that its note names. Unless the quantity names an element, that atom can be of another element from one member to the next, as the one that binds comes first. Outside metals each face has its own zero, its vacuum level, so a change of binding energy between faces includes that of their potentials, and spectra wouldn't show it as it stands. Members can differ in their site and coverage, and their own records have the known errors."], "members": [{"member": "Zr(NMe2)4", "note": "1s of C in Zr(NMe2)4, bonded to 3 H and N; the mean of 6 at 291.53 and 2 at 291.52 in r²SCAN; its own record has a doubt; its sort is unchecked against measurements", "r²SCAN": 291.52, "HSE06": 291.55, "PBEsol": 291.46}, {"member": "ZrCp(NMe2)3", "note": "1s of C in ZrCp(NMe2)3, bonded to 3 H and N; the mean of 4 at 291.46 and 2 at 291.33 in r²SCAN; its sort is unchecked against measurements", "r²SCAN": 291.42, "HSE06": 291.44, "PBEsol": 291.35}], "agreement": {"margin": 0.1, "all methods": {"on_each_member's_sign": {"agree": 2, "disagree": 0}, "on_each_pair's_order": {"agree": 0, "disagree": 0, "too_close_to_tell": 1}}, "HSE06 against r²SCAN": {"on_each_member's_sign": {"agree": 2, "disagree": 0}, "on_each_pair's_order": {"agree": 0, "disagree": 0, "too_close_to_tell": 1}, "mean_difference": 0.025, "mean_absolute_difference_as_percent_of_the_mean_size": 0.0, "mean_absolute_difference_in_changes_between_members_as_percent_of_their_mean_size": null}, "PBEsol against r²SCAN": {"on_each_member's_sign": {"agree": 2, "disagree": 0}, "on_each_pair's_order": {"agree": 0, "disagree": 0, "too_close_to_tell": 1}, "mean_difference": -0.065, "mean_absolute_difference_as_percent_of_the_mean_size": 0.0, "mean_absolute_difference_in_changes_between_members_as_percent_of_their_mean_size": null}}}, {"quantity": "shift from the substrate's own line, of a surface atom that the species has changed, in eV", "methods_and_checks": ["Plane-wave PAW DFT in VASP 6.6.1, as the difference of total energies with and without a core hole, corrected on a surface for the hole's periodic images. Each functional takes the same structure, which r²SCAN+rVV10 in our DFT code relaxed, mostly from a learned potential's proposal. Each element's binding energies are tied to one measured line, so the functionals' agreement on their size shows little, and it's their changes between members that test them. The runs have a frozen core, and on our test molecules r²SCAN's 2p shifts of Al, Si, P and S were on average 6 to 7% larger than all-electron PySCF's, by up to 0.6 eV, and some metals' were off by as large a share or more. A small shift whose initial- and final-state parts nearly cancel can be off by a larger one. A member with unlike atoms of an element gives the sort that its note names. Unless the quantity names an element, that atom can be of another element from one member to the next, as the one that binds comes first. Outside metals each face has its own zero, its vacuum level, so a change of binding energy between faces includes that of their potentials, and spectra wouldn't show it as it stands. Members can differ in their site and coverage, and their own records have the known errors."], "members": [{"member": "Zr(NMe2)4", "note": "2p3/2 of surface Si bonded to F and 3 Si, and to N of the species; its own record has a doubt; its sort is unchecked against measurements", "r²SCAN": 1.15, "HSE06": 1.2, "PBEsol": 1.02}, {"member": "ZrCp(NMe2)3", "note": "2p3/2 of surface Si bonded to F and 3 Si, and to N of the species; its sort is unchecked against measurements", "r²SCAN": 1.22, "HSE06": 1.26, "PBEsol": 1.09}], "agreement": {"margin": 0.1, "all methods": {"on_each_member's_sign": {"agree": 2, "disagree": 0}, "on_each_pair's_order": {"agree": 0, "disagree": 0, "too_close_to_tell": 1}}, "HSE06 against r²SCAN": {"on_each_member's_sign": {"agree": 2, "disagree": 0}, "on_each_pair's_order": {"agree": 0, "disagree": 0, "too_close_to_tell": 1}, "mean_difference": 0.045, "mean_absolute_difference_as_percent_of_the_mean_size": 3.8, "mean_absolute_difference_in_changes_between_members_as_percent_of_their_mean_size": null}, "PBEsol against r²SCAN": {"on_each_member's_sign": {"agree": 2, "disagree": 0}, "on_each_pair's_order": {"agree": 0, "disagree": 0, "too_close_to_tell": 1}, "mean_difference": -0.13, "mean_absolute_difference_as_percent_of_the_mean_size": 11.0, "mean_absolute_difference_in_changes_between_members_as_percent_of_their_mean_size": null}}}]}